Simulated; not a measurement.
{"material": "amorphous SiO₂/largely crystalline HfO₂ with an oxide layer of 50% P and 50% Tc", "family": "dipole layers between amorphous silica and largely crystalline hafnia", "design": {"dopant": "P", "codopant": "Tc", "share": 50}, "added_cations_1e14_per_cm2": {"P": 3.63, "Tc": 3.63}, "method": "Learned potentials made this structure. NEP89 quenched the two films, and PET-MAD relaxed them, and then, with every mass set to 25 u, melted the middle of the stack at 5000 K, held it at 3200 K for 4.5 ps, cooled it to 1400 K in 9 ps and then to 100 K, and relaxed it. r²SCAN at 500 eV (PAW, Γ point, dipole correction) then relaxed it for up to 12 steps, towards 0.12 eV/Å. Atoms tagged 0 stayed where the potentials put them, and those tagged 2 moved as one body. The undoped stacks' and crystalline oxides' values were calculated beforehand in the DFT code, with the same PAW files. A threshold shift is the vacuum step of a blank, which is the same stack with a layer of HfO₂, less this stack's. In trials with P alone, no chain of bonds joined the silica to the hafnia in 3 of 16 cells. The shift of such a cell is that of two separate faces with the oxide between them, and not of a bonded gate stack. In trials with Tc alone, no chain of bonds joined the silica to the hafnia in 8 of 11 cells. The shift of such a cell is that of two separate faces with the oxide between them, and not of a bonded gate stack.", "check_against_measurements": "This method missed its check: for six elements, differences between mean shifts were 0.32 V off, where 0.25 was allowed and predicting no change gives 0.44. That supports a large change's direction, and not its size. The other quantities are unchecked. No measured shift was compared for P. No measured shift was compared for Tc.", "limits": "There is no silicon channel, gate metal or fixed charge, and the layer was put at the interface by hand. The potentials have no explicit long-range electrostatics. PET-MAD's energies favour large dipoles more than r²SCAN's do, so it probably exaggerates differences between layers. The slab's free faces can set its gap. The melt's height is fixed by an assumed volume for each oxide, which the added thickness mostly repeats.", "note": "This is one small glass. Its step scatters from glass to glass by 0.6 to 1.2 V, depending on the layer, so only the mean of many is a prediction. A state's shares are as the DFT code divides it among the atoms, and another division would give other shares.", "zero_of_the_shifts": "The blank only adds HfO₂ to HfO₂, which should shift nothing, yet its vacuum step lies 0.26 ± 0.05 V from that of the stack with no layer, for an unknown cause. So the zero of these shifts is unsure by about that much, and those from the blank were mostly more negative than the measured ones.", "r2SCAN": {"vacuum_step_hafnia_less_silica_eV": -1.333, "slab_gap_eV": 1.349, "highest_filled_state_shares": {"O": 0.95, "Si": 0.0, "Hf": 0.05, "P": 0.0, "Tc": 0.0}, "lowest_empty_state_shares": {"O": 0.49, "Si": 0.0, "Hf": 0.01, "P": 0.01, "Tc": 0.5}, "threshold_shift_V": 0.449, "largest_force_left_eV_per_angstrom": 1.132, "dopants": {"P": {"effective_coordination_number": 3.87, "oxygen_bond_angstrom": 1.54, "share_of_its_oxygens_on_Si": 0.13, "share_of_its_oxygens_on_Hf": 0.4}, "Tc": {"effective_coordination_number": 3.89, "oxygen_bond_angstrom": 1.733, "share_of_its_oxygens_on_Si": 0.0, "share_of_its_oxygens_on_Hf": 0.29}}, "Si_O_Si_bridges": 47, "oxygens_on_one_Si": 2, "O_O_bonds": 0}, "structure_from_the_learned_potentials": {"cell_angstrom": [10.5, 10.5, 31.0], "elements": "O Si O O O O Si O O O Si O O Si O O Si Si Si O O Si O O O Si Si O Si O O O Si O O Si Si O O Si O Si O Si O O O O Si Si O O Si O O Si O O Si O O O O O O O Si O O O Si O O O Hf O O O O O Hf O O Hf O O Hf O O O Hf O O O Hf O O O Hf O Hf O O O O O O O O O O O Hf O O Hf Hf Hf O O Hf O O Hf Hf Hf Hf Hf Hf Hf O O O Hf Hf Hf O O O O O O Hf O P O O O O O O O Tc O O O P Tc O O Tc O O O O O P O O O O O O O P Tc", "tags": "01001000101100110111010010110011010010011000100000010010000101110110111111221222111211221221211221211122211212222211212222212122211111112111121211111111111111111111111111111111", "positions_angstrom": [[7.891, 5.193, 6.192], [9.311, 1.406, 10.487], [6.822, 0.282, 7.922], [1.609, 0.13, 7.872], [1.994, 1.43, 10.093], [0.536, 1.276, 5.75], [8.693, 3.921, 6.856], [8.406, 7.182, 7.893], [3.446, 8.92, 11.789], [0.491, 7.145, 7.785], [8.605, 4.941, 9.859], [7.88, 1.663, 9.738], [2.058, 3.404, 5.242], [9.74, 7.282, 8.832], [9.6, 6.206, 9.985], [7.072, 8.916, 9.793], [4.563, 2.6, 8.13], [2.321, 7.84, 11.315], [3.228, 4.994, 11.293], [7.045, 5.19, 10.067], [5.439, 8.671, 7.625], [9.975, 9.018, 11.121], [3.94, 5.146, 5.103], [1.858, 6.798, 5.512], [2.952, 5.163, 9.687], [4.308, 0.776, 5.802], [5.852, 6.022, 10.769], [0.83, 8.356, 11.713], [6.03, 9.64, 8.775], [7.02, 7.79, 5.719], [5.987, 9.696, 12.04], [10.033, 0.101, 11.062], [7.302, 1.797, 8.188], [9.89, 8.691, 9.538], [4.41, 7.724, 5.357], [0.564, 7.515, 6.189], [7.052, 8.626, 11.405], [9.622, 7.086, 5.561], [4.414, 2.258, 5.053], [3.208, 2.144, 10.876], [5.737, 2.848, 19.666], [1.221, 1.483, 8.674], [6.127, 2.892, 8.228], [3.434, 6.524, 5.839], [3.97, 1.03, 11.775], [3.928, 3.719, 7.176], [5.436, 10.142, 5.444], [4.317, 1.161, 7.393], [8.194, 6.815, 6.313], [3.628, 3.622, 5.587], [8.135, 2.38, 6.904], [5.014, 7.743, 17.366], [0.884, 2.815, 6.171], [3.536, 6.479, 7.449], [10.213, 1.777, 9.182], [1.424, 10.497, 6.25], [8.848, 4.271, 8.417], [2.868, 0.084, 5.514], [5.616, 8.594, 6.008], [9.133, 2.015, 12.03], [0.703, 9.109, 5.932], [4.833, 5.071, 11.581], [2.758, 3.49, 11.693], [4.811, 10.121, 9.744], [10.112, 3.799, 6.083], [4.136, 2.65, 9.659], [3.48, 6.556, 9.036], [1.507, 2.741, 7.687], [4.993, 6.772, 9.607], [8.596, 8.646, 11.907], [4.534, 10.06, 11.363], [2.526, 7.708, 9.691], [8.855, 5.395, 16.019], [8.338, 8.766, 20.285], [10.11, 0.565, 24.418], [8.362, 9.949, 24.131], [10.035, 0.812, 22.322], [6.61, 9.627, 25.942], [8.361, 7.225, 23.938], [8.358, 1.976, 23.931], [10.055, 4.799, 20.586], [4.947, 5.592, 20.611], [5.393, 8.197, 19.808], [4.859, 8.48, 25.52], [10.048, 6.05, 22.28], [8.397, 6.032, 20.31], [1.359, 8.481, 25.523], [1.359, 4.703, 24.133], [3.324, 8.614, 21.641], [4.859, 9.95, 24.128], [8.359, 3.226, 25.517], [6.532, 3.325, 22.008], [8.36, 4.7, 24.131], [9.242, 4.127, 11.089], [8.366, 7.421, 21.828], [3.111, 1.934, 25.887], [3.114, 7.185, 25.896], [0.31, 6.704, 17.196], [6.61, 5.814, 24.422], [3.009, 0.873, 22.249], [10.029, 9.957, 20.617], [3.295, 4.021, 18.663], [4.857, 4.702, 24.132], [6.606, 7.186, 25.89], [6.609, 1.934, 25.885], [3.067, 6.144, 22.278], [8.428, 3.52, 20.287], [4.856, 7.227, 23.936], [4.83, 0.425, 20.566], [4.857, 1.976, 23.931], [10.106, 1.933, 25.89], [1.359, 9.951, 24.13], [3.109, 0.565, 24.416], [1.356, 7.229, 23.941], [1.293, 8.901, 20.309], [8.39, 2.16, 21.815], [8.361, 8.479, 25.522], [3.022, 5.047, 20.374], [3.108, 9.627, 25.943], [1.356, 1.978, 23.933], [4.858, 3.226, 25.517], [10.111, 9.626, 25.946], [10.107, 7.184, 25.899], [1.421, 7.531, 21.791], [10.109, 5.816, 24.425], [1.392, 2.218, 21.815], [1.358, 3.229, 25.519], [6.611, 0.563, 24.415], [3.108, 5.817, 24.424], [6.704, 9.997, 20.587], [10.105, 8.575, 22.115], [3.278, 3.353, 21.604], [6.675, 0.802, 22.269], [6.788, 4.742, 20.559], [4.895, 7.321, 21.817], [4.881, 2.052, 21.789], [6.609, 4.375, 25.945], [6.732, 6.032, 22.273], [2.877, 1.592, 18.957], [10.215, 3.366, 22.022], [3.522, 9.324, 18.587], [10.109, 4.374, 25.947], [2.839, 10.296, 20.302], [3.107, 4.375, 25.947], [2.202, 2.916, 18.627], [8.203, 7.784, 17.324], [6.451, 0.209, 18.482], [1.311, 3.025, 17.442], [2.543, 6.334, 11.96], [1.236, 6.041, 20.391], [10.038, 8.917, 15.655], [5.01, 2.077, 17.008], [6.182, 1.91, 18.186], [7.744, 3.867, 13.194], [1.34, 3.446, 19.963], [3.398, 6.828, 19.05], [4.264, 8.018, 18.744], [10.21, 4.717, 16.671], [6.545, 6.215, 15.551], [8.35, 0.775, 20.35], [5.61, 6.027, 16.907], [10.3, 3.878, 13.269], [1.052, 4.761, 15.267], [1.587, 2.361, 14.267], [9.949, 4.581, 18.376], [1.069, 0.854, 20.413], [8.962, 3.493, 12.496], [4.334, 5.073, 16.446], [7.579, 2.574, 17.55], [10.186, 9.394, 18.377], [9.954, 3.08, 15.656], [6.464, 5.29, 18.225], [6.528, 8.569, 22.057], [6.502, 7.141, 11.722], [0.6, 3.371, 14.581], [9.827, 8.205, 17.158]]}, "structure_after_r2SCAN": {"cell_angstrom": [10.5, 10.5, 31.0], "elements": "O Si O O O O Si O O O Si O O Si O O Si Si Si O O Si O O O Si Si O Si O O O Si O O Si Si O O Si O Si O Si O O O O Si Si O O Si O O Si O O Si O O O O O O O Si O O O Si O O O Hf O O O O O Hf O O Hf O O Hf O O O Hf O O O Hf O O O Hf O Hf O O O O O O O O O O O Hf O O Hf Hf Hf O O Hf O O Hf Hf Hf Hf Hf Hf Hf O O O Hf Hf Hf O O O O O O Hf O P O O O O O O O Tc O O O P Tc O O Tc O O O O O P O O O O O O O P Tc", "tags": "01001000101100110111010010110011010010011000100000010010000101110110111111221222111211221221211221211122211212222211212222212122211111112111121211111111111111111111111111111111", "positions_angstrom": [[7.891, 5.193, 6.192], [9.266, 1.369, 10.471], [6.822, 0.282, 7.922], [1.609, 0.13, 7.872], [1.975, 1.463, 10.109], [0.536, 1.276, 5.75], [8.693, 3.921, 6.856], [8.406, 7.182, 7.893], [3.49, 8.92, 11.817], [0.491, 7.145, 7.785], [8.73, 4.89, 9.89], [7.853, 1.646, 9.724], [2.058, 3.404, 5.242], [9.74, 7.282, 8.832], [9.657, 6.2, 9.989], [7.077, 8.908, 9.786], [4.563, 2.6, 8.13], [2.388, 7.833, 11.313], [3.27, 4.978, 11.311], [7.193, 5.09, 10.251], [5.439, 8.671, 7.625], [9.998, 9.008, 11.115], [3.94, 5.146, 5.103], [1.858, 6.798, 5.512], [2.984, 5.142, 9.708], [4.308, 0.776, 5.802], [5.934, 5.948, 10.785], [0.879, 8.354, 11.66], [6.03, 9.64, 8.775], [7.02, 7.79, 5.719], [6.029, 9.708, 12.037], [9.997, 0.102, 11.133], [7.302, 1.797, 8.188], [9.889, 8.703, 9.531], [4.41, 7.724, 5.357], [0.564, 7.515, 6.189], [7.066, 8.612, 11.396], [9.622, 7.086, 5.561], [4.414, 2.258, 5.053], [3.215, 2.142, 10.883], [4.538, 1.455, 19.416], [1.221, 1.483, 8.674], [6.127, 2.892, 8.228], [3.434, 6.524, 5.839], [3.991, 1.028, 11.771], [3.928, 3.719, 7.176], [5.436, 10.142, 5.444], [4.317, 1.161, 7.393], [8.194, 6.815, 6.313], [3.628, 3.622, 5.587], [8.135, 2.38, 6.904], [3.896, 6.302, 17.183], [0.884, 2.815, 6.171], [3.536, 6.479, 7.449], [10.186, 1.675, 9.156], [1.424, 10.497, 6.25], [8.848, 4.271, 8.417], [2.868, 0.084, 5.514], [5.616, 8.594, 6.008], [8.874, 2.011, 11.969], [0.703, 9.109, 5.932], [4.877, 5.034, 11.59], [2.797, 3.481, 11.728], [4.814, 10.108, 9.752], [10.112, 3.799, 6.083], [4.138, 2.639, 9.661], [3.568, 6.503, 9.033], [1.507, 2.741, 7.687], [5.122, 6.6, 9.53], [8.619, 8.586, 11.882], [4.567, 10.061, 11.375], [2.67, 7.693, 9.706], [7.886, 3.361, 15.999], [7.131, 7.348, 20.12], [8.911, -0.859, 24.245], [7.164, 8.525, 23.958], [8.851, -0.608, 22.13], [5.412, 8.203, 25.77], [7.162, 5.801, 23.766], [7.159, 0.552, 23.759], [8.858, 3.4, 20.451], [3.769, 4.166, 20.405], [4.205, 6.772, 19.631], [3.66, 7.056, 25.347], [8.869, 4.648, 22.115], [7.206, 4.614, 20.173], [0.16, 7.057, 25.351], [0.16, 3.279, 23.961], [2.123, 7.186, 21.444], [3.66, 8.526, 23.956], [7.16, 1.802, 25.345], [5.326, 1.886, 21.802], [7.161, 3.276, 23.959], [9.528, 4.015, 10.99], [7.151, 6.012, 21.668], [1.912, 0.51, 25.714], [1.915, 5.761, 25.723], [-1.022, 5.42, 16.617], [5.411, 4.39, 24.25], [1.818, -0.558, 22.076], [8.83, 8.511, 20.44], [1.909, 2.629, 18.39], [3.658, 3.278, 23.96], [5.407, 5.762, 25.718], [5.41, 0.51, 25.713], [1.898, 4.714, 22.095], [7.26, 2.103, 20.104], [3.657, 5.803, 23.763], [3.606, -0.967, 20.348], [3.658, 0.552, 23.759], [8.907, 0.509, 25.718], [0.16, 8.527, 23.958], [1.91, -0.859, 24.244], [0.157, 5.805, 23.768], [0.074, 7.42, 20.111], [7.193, 0.742, 21.636], [7.162, 7.055, 25.349], [1.866, 3.62, 20.163], [1.909, 8.203, 25.771], [0.157, 0.554, 23.761], [3.659, 1.802, 25.345], [8.912, 8.202, 25.774], [8.908, 5.76, 25.727], [0.219, 6.089, 21.634], [8.91, 4.392, 24.253], [0.169, 0.757, 21.654], [0.159, 1.805, 25.347], [5.412, -0.861, 24.243], [1.909, 4.393, 24.252], [5.495, 8.578, 20.4], [8.902, 7.159, 21.95], [2.068, 1.898, 21.335], [5.455, -0.625, 22.08], [5.6, 3.319, 20.372], [3.708, 5.888, 21.65], [3.676, 0.606, 21.624], [5.41, 2.951, 25.772], [5.517, 4.617, 22.098], [1.488, 0.15, 18.55], [9.018, 1.943, 21.876], [2.337, 7.865, 18.391], [8.91, 2.95, 25.775], [1.641, 8.805, 20.124], [1.908, 2.951, 25.774], [0.856, 1.505, 18.447], [6.882, 6.265, 17.353], [5.248, -1.186, 18.308], [-0.14, 1.713, 17.263], [2.599, 6.332, 11.975], [0.088, 4.58, 20.274], [8.224, 7.731, 15.466], [3.878, 0.668, 16.752], [5.026, 0.515, 17.949], [8.204, 4.235, 13.197], [0.029, 1.936, 19.766], [2.235, 5.376, 18.826], [3.102, 6.571, 18.547], [9.426, 3.345, 16.591], [5.612, 4.765, 15.43], [7.15, -0.647, 20.183], [4.626, 4.63, 16.759], [10.626, 3.372, 13.084], [0.477, 3.812, 15.536], [1.706, 1.856, 14.348], [9.099, 3.567, 18.278], [-0.091, -0.623, 20.255], [9.169, 3.462, 12.414], [3.376, 3.648, 16.296], [6.451, 1.144, 17.343], [8.93, 7.92, 18.148], [9.638, 2.01, 14.962], [5.401, 3.88, 18.11], [5.317, 7.16, 21.881], [6.472, 7.147, 11.714], [0.459, 2.618, 14.455], [8.409, 6.841, 16.895]]}, "run_times": ["melt and quench of 2 cells with the learned potential PET-MAD, 64 runs (176 atoms): 3,109 to 8,227 s each on 4 vCPUs (AMD EPYC, Intel Xeon).", "r²SCAN relaxation, 126 runs (176 atoms): 161 to 2,006 s each on 16 vCPUs (AMD EPYC, Intel Xeon).", "HSE06 single point, 3 runs (176 atoms): 823 to 1,023 s each on 16 vCPUs (AMD EPYC)."]}